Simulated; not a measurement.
{"formula": "CeAgPa2O8", "space_group": "F222", "property": "effective masses", "method": {"name": "r²SCAN without spin–orbit coupling or phonons, as the bare bands' conductivity masses, averaged over each edge's carriers at 300 K", "program": "The DFT code and BoltzTraP2 26.3.1"}, "notes": ["A carrier's mass is the harmonic mean over directions.", "The distance to the next band is the least at one k-point, among the states within 0.1 eV of the edge.", "The masses are averaged over magnetic domains.", "The moments are held in their order, which a real crystal may have lost at 300 K. Another order, even of nearly the same energy, can halve or double a heavy mass.", "In reality an actinide's 5f bands are much changed by spin–orbit coupling and by correlation, which are left out, so the figures for any edge that is made of them are only a rough guide.", "The remaining notes are on the crystal's structure and ground state.", "Few compounds of Pa have been made, so a missing competing phase is likelier than usual.", "r²SCAN can choose the wrong magnetic order, or give one to a crystal that really has none."], "caution": "Some of these results are doubtful; see the notes after them.", "values": {"electron_mass_mₑ": 7.5, "electron_masses_by_direction_mₑ": {"along a": 4.8, "along b": 9.0, "along c": 12}, "electron_density_of_states_mass_mₑ": 5.5, "effective_density_of_conduction_states_at_300_K_per_cm3": 3.2e+20, "distance_to_the_next_conduction_band_of_its_spin_eV": 0.55, "hole_mass_mₑ": 7.0, "hole_masses_by_direction_mₑ": {"along a": 5.1, "along b": 6.4, "along c": 13}, "hole_density_of_states_mass_mₑ": 7.5, "effective_density_of_valence_states_at_300_K_per_cm3": 5.2e+20, "distance_to_the_next_valence_band_of_its_spin_eV": 0.32}, "structure": {"cell": {"a": 7.486, "b": 7.852, "c": 10.748}, "sites": [["Ag", "4a", 0, 0, 0], ["Ce", "4c", 0.25, 0.25, 0.25], ["Pa", "4b", 0, 0, 0.5], ["Pa", "4d", 0.25, 0.25, 0.75], ["O", "16k", 0.0029, 0.2129, 0.6321], ["O", "16k", 0.2328, 0.0065, 0.8737]], "relaxed_in": "r²SCAN", "starting_structure": "a calculated one from the Alexandria database"}, "ground_state": {"method": "r²SCAN", "program": "dft", "energy_above_hull_meV_per_atom": 19, "magnetic_order": "antiferromagnetic"}, "notes_on_the_results": {"notes": ["The gap of these bands, 0.62 eV, is well under HSE06's, 1.87, so their edges may be other states than the real ones, or have other shapes.", "The conduction band may be cerium's 4f, which r²SCAN misplaces.", "The magnetic cell is twice as large as the crystal's primitive cell. That folds the bands, so the next band can be the same one, brought from another wavevector.", "The remaining notes are on the crystal's structure and ground state.", "The crystal's relaxation began in space group I-4m2 with 12 atoms in the primitive cell, and didn't keep that symmetry.", "Without a U, the gap in r²SCAN of a compound with moments on an open d shell can be several times too narrow."], "on_the_method": {"known_error": "We have no test on magnets or on bands as narrow as its electrons' and holes', whose masses depend strongly on the functional, and whose real carriers often hop as small polarons."}}, "run_times": {"this_property": ["r²SCAN single point with band energies, 4 runs (24 atoms, 126 k-points, spin-polarised): from 2.1 min (bands at 98 k-points) to 4.8 min (bands at 320 k-points) on 16 vCPUs (Intel Xeon), summing to 15 min.", "BoltzTraP2, band interpolation and Boltzmann transport (24 atoms, 6 bands, 360 irreducible k-points): 4 s on 4 vCPUs (Intel Xeon).", "Together these used 4.1 vCPU-hours."]}}